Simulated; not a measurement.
{"formula": "Sc2ZrIr", "space_group": "Cmcm", "property": "optical response and colour of a metal", "method": {"name": "r²SCAN", "program": "dft", "known_error": "In our tests on 21 metals, its reflectance near 633 nm missed the measured one by 4 percentage points in the median, but by 19 to 28 in copper, TiN and AuAl₂, and in an earlier test by 38 in VN."}, "notes": ["The spectrum is that of independent particles, without local fields or spin–orbit coupling. The free electrons' damping isn't calculated, but taken as 0.1 eV. The transitions between bands are smeared by 0.1 eV, and their lifetimes, which would smooth peaks and dips, are left out.", "A reflectance is a flat surface's at normal incidence, and the colour is that of its mirror reflection in daylight. They and ε are means over polarisations. The film is free-standing and has that mean ε, and the sunlight is AM1.5G. The sphere is far smaller than the wavelength, and a value for a range is a mean over photon energy. The dip is the lowest clear local minimum from 390 to 750 nm, and its place is only rough.", "The lowest plasmon is taken as the first energy at which ε₁ rises through zero with an ε₂ under 2, or under 5 if that zero is sharp. The strongest peak of energy loss can lie far higher. Over 8 eV ε₁ often grazes zero, so the plasmon can be many eV wide, and another zero could have counted. Its energy hasn't been tested against measurement."], "structure": {"cell": {"a": 3.487, "b": 11.149, "c": 8.739}, "sites": [["Sc", "8f", 0, 0.1368, 0.0653], ["Zr", "4c", 0, 0.4372, 0.25], ["Ir", "4c", 0, 0.7546, 0.25]], "relaxed_in": "r²SCAN", "starting_structure": "a calculated one from the Alexandria database"}, "values": {"unscreened_plasma_energy_of_free_electrons_eV": 2.96, "least_unscreened_plasma_energy_over_polarisations_eV": 1.86, "polarisation_of_plasmon_and_onset": "along a", "lowest_plasmon_eV": 13.78, "interband_onset_eV": null, "reflectance_percent": {"450 nm": 46, "550 nm": 53, "633 nm": 54, "650 nm": 54}, "permittivity_at_633_nm": {"ε1": -0.48, "ε2": 20}, "dip_in_reflectance": {"wavelength_nm": 390, "reflectance_percent": 40}, "interband_ε2": {"0.5 eV": 66, "0.75 eV": 41, "1 eV": 36, "1.25 eV": 30, "1.5 eV": 25, "2 eV": 19, "3 eV": 11, "5 eV": 8.2}, "plasmonic_quality_−ε1/ε2_at_633_nm": 0.02, "colour_CIELAB": {"L*": 78, "a*": -3, "b*": 6, "C*": 7}, "sunlight_absorbed_by_an_opaque_piece_percent": 44, "daylight_through_a_10_nm_film_percent": 25, "width_of_hyperbolic_range_eV": 0.0, "absorption_of_a_small_sphere_in_water_um2_per_um3": {"400 to 700 nm": 17, "700 to 1350 nm": 5.3}, "mean_interband_ε2_from_800_to_2500_nm": 38}, "ground_state": {"method": "r²SCAN", "program": "dft", "energy_above_hull_meV_per_atom": 88, "magnetic_order": "none"}, "notes_on_the_results": {"notes": ["The free electrons' plasma energy is 2.96 eV (4.2 along a, 1.9 along b and 2.3 along c). The plasmon is given for light polarised along a, where the crystal conducts best. That polarisation's ε₁ first rises through zero at 3.01 eV, but with an ε₂ of 9.4 that is too damped to count as a plasmon. The lowest zero that is sharp, or has little loss, is the plasmon at 13.78 eV.", "For light polarised along a, the ε₂ of the transitions between bands is already over 1 at 0.3 eV, the lowest energy that is looked at, so no onset is given. A clear window, in which it stays under 1 just above the plasmon, is looked for only where the plasmon lies under 5 eV.", "At 633 nm, by axis, ε is −5.3 + 22i along a, 2.3 + 20i along b and 1.6 + 16i along c. Depending on the polarisation, it reflects 60% along a, 52% along b and 49% along c, a contrast of 12 points by the unrounded values.", "The absorption of a small sphere of it in water has no strong, clear peak between 0.5 and 5 eV, but rises to 65 μm² per μm³ by 5 eV. The sphere's plasmon needs ε₁ near −3.5 and a small ε₂.", "From 0.3 eV, the lowest energy that is looked at, to 3.01 eV, ε₁ is negative for one polarisation and positive for another, and that is the widest of several such stretches. But to count as hyperbolic it has to be larger in size than ε₂ in both, and no such range is 0.05 eV wide. Within that stretch it comes nearest at 0.33 eV, where ε is −148 + 134i along a, 37 + 81i along b and 15 + 71i along c."]}, "run_times": {"this_property": ["r²SCAN single point with independent-particle optics (8 atoms, 432 k-points, 216-point k-mesh for the optics, 143 bands, k·p interpolation between the k-points): 1.8 min on 4 vCPUs (Intel Xeon)."]}}